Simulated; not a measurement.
{"material": "amorphous Ti₀.₉Zr₀.₁O₂ on Si", "family": "amorphous insulators on silicon, germanium and other cubic channels", "design": {"channel": "Si", "host": "Ti", "guest": "Zr", "share": 0.1, "nitrogen": 0}, "what": "one periodic stack of amorphous Ti₀.₉Zr₀.₁O₂ and Si(001), with two interfaces", "formula": "Ti35Zr4O94Si88", "method": "A stack is periodic, with two abrupt interfaces on Si(001), and has no native oxide, interlayer, hydrogen or fixed charge. The insulator has just enough extra anions to take the electrons of the faces' cut bonds. The insulator was melted and quenched between the faces by the learned potential PET-MAD, with every mass set to 25 u, under restraints that keep the channel whole, its back bonds free of anions, the anions apart and the film unpolarised. Then r²SCAN relaxed it for up to about eight steps at one k-point, with the channel's inner planes held, and lined up the two sides by the potentials at their atoms. The insulator's edges are medians over 6 cells of the glass alone, which PET-MAD quenched and r²SCAN relaxed. They are from PBE0 with 1/ε∞ of exact exchange, in one snapshot of PET-MAD's zero-point and 300 K vibrations. The channel's edges are HSE06's at r²SCAN's lattice, with the valence edge raised as spin–orbit coupling raises r²SCAN's. The code is our DFT code, but for the channel's lattice and spin–orbit shift and the glass's ε∞, which are VASP's.", "check_against_measurements": {"summary": "This method failed its check, against internal photoemission from one group on 12 channels and photoemission from seven groups on silicon. Between channels, a change in the insulator's conduction edge over the channel's valence edge was 0.68 eV off (root mean square), where 0.5 was allowed and predicting no change gives 0.70. A change of insulator was 0.69 eV off for electrons, against 0.64, and 0.87 for holes, against 0.92. Without silica, both were about twice as far off as predicting no change. Against internal photoemission, the conduction edges of insulators other than silica lay 0.5 eV too low on silicon, on average, and 0.5 eV too high on germanium. Barriers for holes were 0.7 eV too high on average, and Al₂O₃'s and HfO₂'s on silicon 0.9 to 2.3 eV too high. Nine of the alloy channels weren't compared, SiGe among them. The channel's gap, which the barrier for electrons subtracts, is unchecked, as are the density, the permittivity and the bonds.", "properties": {}}, "caveats": ["The potential feels no long-range field, and it sets where the ions near the interface end up, and so the interface's dipole. Melting eight pairs again in r²SCAN moved their mean barriers by up to 0.7 eV, and the standard errors leave that out.", "A stack has a gap if r²SCAN gives it over 0.3 eV at its one k-point. The others are averaged in, and the mean is unsound if they are the majority.", "By our own rule, a cell is partly crystallised if its cations' strongest Bragg peak is over half a perfect crystal's. Glassy ones have 0.15 to 0.4 of it, and some lie between.", "The hybrid's gaps of these glasses can miss those of real films by about 2 eV either way. Silica's is 9.9 eV against a measured 8.9 (Afanas'ev and Stesmans, 2000)."], "against_photoemission": "This very pair wasn't compared. In the check's TiO₂ on Si, the barrier for holes is 1.13 eV above one group's measured value. This design may miss by another amount.", "this_stack": {"electron_barrier_ev": null, "hole_barrier_ev": null, "r2scan_gap_at_one_k_point_ev": 0.204}, "mean_of_all_stacks": {"electron_barrier_ev": null, "hole_barrier_ev": null, "percent_with_a_gap": 40.0}, "partly_crystallised": false, "strongest_bragg_peak_of_the_cations": 0.207, "mean_atom_of_the_channel_faces": {"bonds_to_insulator_anions": 2.0, "bonds_to_insulator_cations": 0.0, "bonds_along_the_face": 0.0, "share_with_under_four_bonds": 0.0}, "largest_force_left_ev_angstrom": 0.045, "quench_ps": 14.4, "structure_from_learned_potential": {"lattice_angstrom": [[10.88, 0.0, 0.0], [0.0, 10.88, 0.0], [0.0, 0.0, 30.484]], "sites_fractional": [["Si", 0.0183, 0.0296, 0.4445], ["Si", 0.2273, 0.2351, 0.4472], ["Si", 0.0212, 0.5195, 0.4443], ["Si", 0.2265, 0.7221, 0.4437], ["Si", 0.5161, 0.0232, 0.4516], ["Si", 0.7249, 0.2274, 0.4484], ["Si", 0.5127, 0.5179, 0.4469], ["Si", 0.7228, 0.7249, 0.4586], ["Si", 0.1248, 0.3751, 0.4003], ["Si", 0.3734, 0.1249, 0.4044], ["Si", 0.1223, 0.8762, 0.4029], ["Si", 0.3738, 0.6223, 0.4001], ["Si", 0.6218, 0.3733, 0.4036], ["Si", 0.8698, 0.128, 0.4016], ["Si", 0.6247, 0.8736, 0.4087], ["Si", 0.87, 0.6312, 0.4065], ["Si", 0.9968, 0.2509, 0.3568], ["Si", 0.2514, 0.9985, 0.3582], ["Si", 0.9953, 0.7513, 0.3586], ["Si", 0.2507, 0.4975, 0.3559], ["Si", 0.4973, 0.2496, 0.3582], ["Si", 0.7476, 0.995, 0.3591], ["Si", 0.5016, 0.7535, 0.3589], ["Si", 0.7505, 0.5003, 0.3595], ["Si", 0.125, 0.125, 0.3123], ["Si", 0.375, 0.375, 0.3123], ["Si", 0.125, 0.625, 0.3123], ["Si", 0.375, 0.875, 0.3123], ["Si", 0.625, 0.125, 0.3123], ["Si", 0.875, 0.375, 0.3123], ["Si", 0.625, 0.625, 0.3123], ["Si", 0.875, 0.875, 0.3123], ["Si", 0.0, 0.0, 0.2677], ["Si", 0.25, 0.25, 0.2677], ["Si", 0.0, 0.5, 0.2677], ["Si", 0.25, 0.75, 0.2677], ["Si", 0.5, 0.0, 0.2677], ["Si", 0.75, 0.25, 0.2677], ["Si", 0.5, 0.5, 0.2677], ["Si", 0.75, 0.75, 0.2677], ["Si", 0.125, 0.375, 0.2231], ["Si", 0.375, 0.125, 0.2231], ["Si", 0.125, 0.875, 0.2231], ["Si", 0.375, 0.625, 0.2231], ["Si", 0.625, 0.375, 0.2231], ["Si", 0.875, 0.125, 0.2231], ["Si", 0.625, 0.875, 0.2231], ["Si", 0.875, 0.625, 0.2231], ["Si", 0.0, 0.25, 0.1784], ["Si", 0.25, 0.0, 0.1784], ["Si", 0.0, 0.75, 0.1784], ["Si", 0.25, 0.5, 0.1784], ["Si", 0.5, 0.25, 0.1784], ["Si", 0.75, 0.0, 0.1784], ["Si", 0.5, 0.75, 0.1784], ["Si", 0.75, 0.5, 0.1784], ["Si", 0.125, 0.125, 0.1338], ["Si", 0.375, 0.375, 0.1338], ["Si", 0.125, 0.625, 0.1338], ["Si", 0.375, 0.875, 0.1338], ["Si", 0.625, 0.125, 0.1338], ["Si", 0.875, 0.375, 0.1338], ["Si", 0.625, 0.625, 0.1338], ["Si", 0.875, 0.875, 0.1338], ["Si", 0.996, 0.9994, 0.0905], ["Si", 0.2496, 0.2517, 0.0892], ["Si", 0.9901, 0.507, 0.0892], ["Si", 0.2497, 0.7533, 0.0904], ["Si", 0.494, 0.0017, 0.0875], ["Si", 0.7474, 0.2537, 0.0892], ["Si", 0.5007, 0.4972, 0.0894], ["Si", 0.747, 0.7544, 0.0864], ["Si", 0.1137, 0.375, 0.049], ["Si", 0.3698, 0.1282, 0.0415], ["Si", 0.1239, 0.8788, 0.0468], ["Si", 0.3696, 0.6211, 0.048], ["Si", 0.6257, 0.3774, 0.0423], ["Si", 0.8661, 0.1197, 0.0472], ["Si", 0.6136, 0.8759, 0.0412], ["Si", 0.8716, 0.6307, 0.0395], ["Si", 0.0037, 0.2346, 0.006], ["Si", 0.2117, 0.0294, 0.0003], ["Si", 0.0307, 0.7347, 0.9998], ["Si", 0.2219, 0.5145, 0.0067], ["Si", 0.5181, 0.2334, 0.9986], ["Si", 0.7235, 0.0227, 0.9996], ["Si", 0.5015, 0.7243, 0.0004], ["Si", 0.7223, 0.5257, 0.9957], ["O", 0.8194, 0.456, 0.7543], ["Zr", 0.6782, 0.7351, 0.5731], ["O", 0.8502, 0.4201, 0.6649], ["O", 0.7836, 0.9731, 0.9543], ["O", 0.0496, 0.3054, 0.63], ["O", 0.1094, 0.1364, 0.9904], ["O", 0.8304, 0.5914, 0.82], ["O", 0.5749, 0.9337, 0.8962], ["O", 0.8576, 0.8053, 0.7605], ["O", 0.8381, 0.644, 0.6024], ["O", 0.571, 0.9648, 0.8034], ["O", 0.7846, 0.2796, 0.4931], ["Ti", 0.1294, 0.8802, 0.9158], ["O", 0.1345, 0.643, 0.6188], ["O", 0.5033, 0.7461, 0.5516], ["O", 0.2481, 0.2435, 0.8979], ["O", 0.704, 0.8689, 0.6115], ["Ti", 0.091, 0.3005, 0.7791], ["O", 0.5577, 0.6138, 0.8936], ["Zr", 0.3111, 0.1119, 0.6958], ["Ti", 0.1353, 0.4403, 0.6133], ["O", 0.0192, 0.4915, 0.5692], ["O", 0.6612, 0.7473, 0.7909], ["Zr", 0.0099, 0.9054, 0.733], ["O", 0.3376, 0.8125, 0.7723], ["O", 0.488, 0.7254, 0.7242], ["O", 0.4517, 0.4719, 0.4922], ["Ti", 0.8126, 0.9825, 0.6373], ["Ti", 0.4936, 0.7252, 0.7864], ["Ti", 0.8493, 0.2989, 0.9127], ["O", 0.3808, 0.6894, 0.6535], ["Ti", 0.5424, 0.6101, 0.6817], ["Ti", 0.3883, 0.8444, 0.5283], ["O", 0.2106, 0.3246, 0.5717], ["O", 0.2287, 0.7758, 0.8868], ["Ti", 0.7352, 0.2358, 0.6675], ["O", 0.2365, 0.291, 0.7199], ["O", 0.3213, 0.5407, 0.8891], ["O", 0.4297, 0.7855, 0.8458], ["O", 0.1148, 0.0638, 0.7186], ["O", 0.6142, 0.6293, 0.9908], ["Ti", 0.1204, 0.1896, 0.5833], ["O", 0.9555, 0.9764, 0.4889], ["O", 0.1483, 0.778, 0.7146], ["O", 0.6186, 0.6168, 0.4608], ["O", 0.4329, 0.1227, 0.7453], ["O", 0.3387, 0.9313, 0.6875], ["Ti", 0.2815, 0.1836, 0.8443], ["O", 0.7488, 0.7561, 0.5104], ["O", 0.0513, 0.9619, 0.8723], ["Ti", 0.9568, 0.4599, 0.7121], ["O", 0.9072, 0.9053, 0.6789], ["O", 0.708, 0.004, 0.7415], ["Ti", 0.9978, 0.652, 0.5825], ["Ti", 0.2713, 0.4448, 0.6988], ["O", 0.689, 0.6144, 0.7112], ["O", 0.9447, 0.2878, 0.808], ["O", 0.2564, 0.339, 0.8119], ["O", 0.2758, 0.4411, 0.9653], ["O", 0.7789, 0.4244, 0.5687], ["O", 0.2983, 0.7725, 0.4867], ["Ti", 0.7517, 0.4873, 0.621], ["O", 0.8002, 0.9732, 0.8487], ["Ti", 0.2959, 0.6793, 0.6006], ["O", 0.0993, 0.8054, 0.7924], ["Ti", 0.4744, 0.9711, 0.8497], ["O", 0.1737, 0.1264, 0.641], ["O", 0.107, 0.4789, 0.6792], ["O", 0.1221, 0.1316, 0.4589], ["O", 0.4643, 0.2889, 0.9529], ["O", 0.9632, 0.4526, 0.4865], ["O", 0.0185, 0.8047, 0.9527], ["Ti", 0.4626, 0.3495, 0.633], ["O", 0.4539, 0.144, 0.8535], ["O", 0.2703, 0.5875, 0.7326], ["O", 0.9278, 0.297, 0.9666], ["Ti", 0.3507, 0.3666, 0.9186], ["Zr", 0.7378, 0.5752, 0.8848], ["Ti", 0.5964, 0.1255, 0.7574], ["Ti", 0.893, 0.3573, 0.5294], ["O", 0.4207, 0.207, 0.6543], ["O", 0.6216, 0.1256, 0.4633], ["O", 0.8921, 0.1436, 0.6647], ["O", 0.9085, 0.9954, 0.5883], ["O", 0.1258, 0.6197, 0.4604], ["O", 0.0792, 0.468, 0.7699], ["O", 0.8801, 0.431, 0.8771], ["Ti", 0.793, 0.6428, 0.7594], ["O", 0.9227, 0.1749, 0.8847], ["O", 0.1279, 0.6227, 0.9906], ["O", 0.4426, 0.372, 0.8647], ["O", 0.7575, 0.4878, 0.9457], ["O", 0.6872, 0.2528, 0.9018], ["O", 0.9607, 0.6264, 0.732], ["Ti", 0.5881, 0.2774, 0.8554], ["O", 0.28, 0.2973, 0.4911], ["O", 0.6644, 0.2389, 0.7191], ["O", 0.6132, 0.6008, 0.6226], ["O", 0.2996, 0.4332, 0.6383], ["Ti", 0.2411, 0.824, 0.8241], ["O", 0.9793, 0.2328, 0.5516], ["Ti", 0.74, 0.909, 0.9003], ["O", 0.9266, 0.0132, 0.7834], ["Ti", 0.3208, 0.7811, 0.7068], ["O", 0.2991, 0.5537, 0.5611], ["O", 0.6513, 0.2059, 0.8065], ["O", 0.4583, 0.5666, 0.8003], ["Ti", 0.4135, 0.6864, 0.8985], ["O", 0.4608, 0.973, 0.4981], ["O", 0.1448, 0.0424, 0.5538], ["Ti", 0.7554, 0.9182, 0.7884], ["Ti", 0.9716, 0.0771, 0.8384], ["O", 0.4627, 0.4642, 0.6903], ["O", 0.998, 0.2908, 0.7248], ["O", 0.4551, 0.3462, 0.5732], ["Ti", 0.0459, 0.1837, 0.6788], ["O", 0.4265, 0.7478, 0.9546], ["O", 0.6375, 0.357, 0.6373], ["O", 0.7775, 0.7482, 0.8994], ["O", 0.6217, 0.1289, 0.988], ["Ti", 0.1286, 0.6419, 0.7613], ["Ti", 0.8275, 0.4171, 0.813], ["Ti", 0.0099, 0.9502, 0.5446], ["O", 0.2944, 0.9871, 0.8402], ["O", 0.1274, 0.1493, 0.8169], ["Ti", 0.3488, 0.4051, 0.5333], ["O", 0.6716, 0.4267, 0.8388], ["O", 0.6824, 0.0977, 0.6435], ["Ti", 0.3295, 0.494, 0.8285], ["O", 0.2332, 0.9648, 0.9528], ["O", 0.0234, 0.7811, 0.548], ["O", 0.2879, 0.8303, 0.5768], ["O", 0.2189, 0.6204, 0.8159]]}, "structure_after_r2scan": {"lattice_angstrom": [[10.88, 0.0, 0.0], [0.0, 10.88, 0.0], [0.0, 0.0, 30.484]], "sites_fractional": [["Si", 0.0259, 0.0297, 0.4432], ["Si", 0.2331, 0.2371, 0.4455], ["Si", 0.026, 0.5226, 0.4427], ["Si", 0.233, 0.7226, 0.4422], ["Si", 0.5214, 0.0246, 0.4494], ["Si", 0.7318, 0.2252, 0.4459], ["Si", 0.5199, 0.5184, 0.4443], ["Si", 0.7292, 0.7255, 0.4534], ["Si", 0.1275, 0.376, 0.4002], ["Si", 0.3776, 0.1263, 0.4037], ["Si", 0.128, 0.8766, 0.4023], ["Si", 0.3774, 0.6212, 0.3992], ["Si", 0.6278, 0.3728, 0.4027], ["Si", 0.8749, 0.1251, 0.4006], ["Si", 0.6275, 0.8746, 0.4073], ["Si", 0.8748, 0.6311, 0.4045], ["Si", 0.9991, 0.2519, 0.3564], ["Si", 0.254, 0.0006, 0.3575], ["Si", 0.9991, 0.7531, 0.3577], ["Si", 0.2516, 0.4983, 0.3553], ["Si", 0.5001, 0.251, 0.3575], ["Si", 0.7493, 0.9959, 0.358], ["Si", 0.5031, 0.754, 0.358], ["Si", 0.7529, 0.5012, 0.3583], ["Si", 0.125, 0.125, 0.3123], ["Si", 0.375, 0.375, 0.3123], ["Si", 0.125, 0.625, 0.3123], ["Si", 0.375, 0.875, 0.3123], ["Si", 0.625, 0.125, 0.3123], ["Si", 0.875, 0.375, 0.3123], ["Si", 0.625, 0.625, 0.3123], ["Si", 0.875, 0.875, 0.3123], ["Si", 0.0, 0.0, 0.2677], ["Si", 0.25, 0.25, 0.2677], ["Si", 0.0, 0.5, 0.2677], ["Si", 0.25, 0.75, 0.2677], ["Si", 0.5, 0.0, 0.2677], ["Si", 0.75, 0.25, 0.2677], ["Si", 0.5, 0.5, 0.2677], ["Si", 0.75, 0.75, 0.2677], ["Si", 0.125, 0.375, 0.2231], ["Si", 0.375, 0.125, 0.2231], ["Si", 0.125, 0.875, 0.2231], ["Si", 0.375, 0.625, 0.2231], ["Si", 0.625, 0.375, 0.2231], ["Si", 0.875, 0.125, 0.2231], ["Si", 0.625, 0.875, 0.2231], ["Si", 0.875, 0.625, 0.2231], ["Si", 0.0, 0.25, 0.1784], ["Si", 0.25, 0.0, 0.1784], ["Si", 0.0, 0.75, 0.1784], ["Si", 0.25, 0.5, 0.1784], ["Si", 0.5, 0.25, 0.1784], ["Si", 0.75, 0.0, 0.1784], ["Si", 0.5, 0.75, 0.1784], ["Si", 0.75, 0.5, 0.1784], ["Si", 0.125, 0.125, 0.1338], ["Si", 0.375, 0.375, 0.1338], ["Si", 0.125, 0.625, 0.1338], ["Si", 0.375, 0.875, 0.1338], ["Si", 0.625, 0.125, 0.1338], ["Si", 0.875, 0.375, 0.1338], ["Si", 0.625, 0.625, 0.1338], ["Si", 0.875, 0.875, 0.1338], ["Si", 0.9978, 0.9977, 0.0901], ["Si", 0.2514, 0.2502, 0.089], ["Si", 0.9928, 0.505, 0.0888], ["Si", 0.252, 0.7509, 0.09], ["Si", 0.4963, 0.0003, 0.0873], ["Si", 0.7497, 0.2518, 0.089], ["Si", 0.5023, 0.4959, 0.089], ["Si", 0.749, 0.7528, 0.0864], ["Si", 0.1169, 0.3734, 0.0481], ["Si", 0.3732, 0.1274, 0.0408], ["Si", 0.127, 0.8769, 0.0462], ["Si", 0.372, 0.619, 0.0466], ["Si", 0.6295, 0.3764, 0.0417], ["Si", 0.8693, 0.119, 0.0462], ["Si", 0.6174, 0.8747, 0.0407], ["Si", 0.875, 0.6303, 0.039], ["Si", 0.0101, 0.2308, 0.0054], ["Si", 0.2163, 0.0268, 0.0002], ["Si", 0.0356, 0.7328, 0.9992], ["Si", 0.2242, 0.5124, 0.0053], ["Si", 0.5243, 0.2311, 0.9985], ["Si", 0.7272, 0.0215, 0.999], ["Si", 0.5075, 0.7217, 0.0002], ["Si", 0.7271, 0.5248, 0.9954], ["O", 0.8407, 0.4564, 0.7523], ["Zr", 0.6975, 0.7301, 0.5666], ["O", 0.8786, 0.4452, 0.662], ["O", 0.7914, 0.9729, 0.9534], ["O", 0.0632, 0.2988, 0.6276], ["O", 0.1138, 0.1324, 0.9881], ["O", 0.8451, 0.5896, 0.8185], ["O", 0.5884, 0.9285, 0.8952], ["O", 0.8741, 0.804, 0.7583], ["O", 0.8554, 0.6377, 0.5954], ["O", 0.5832, 0.9597, 0.8022], ["O", 0.7986, 0.2739, 0.4903], ["Ti", 0.1403, 0.8755, 0.9161], ["O", 0.1503, 0.6412, 0.6174], ["O", 0.521, 0.7449, 0.5476], ["O", 0.2609, 0.2416, 0.8953], ["O", 0.7359, 0.8639, 0.604], ["Ti", 0.109, 0.2986, 0.7763], ["O", 0.5699, 0.6139, 0.891], ["Zr", 0.3262, 0.1102, 0.6932], ["Ti", 0.1542, 0.4332, 0.6115], ["O", 0.044, 0.4859, 0.5673], ["O", 0.6781, 0.7451, 0.7896], ["Zr", 0.0286, 0.901, 0.7317], ["O", 0.3533, 0.8092, 0.771], ["O", 0.5066, 0.7242, 0.7233], ["O", 0.4631, 0.47, 0.4905], ["Ti", 0.8353, 0.9737, 0.6344], ["Ti", 0.5087, 0.7252, 0.7857], ["Ti", 0.8633, 0.2943, 0.9108], ["O", 0.4009, 0.6881, 0.6523], ["Ti", 0.5615, 0.6105, 0.6797], ["Ti", 0.4017, 0.8426, 0.5261], ["O", 0.2313, 0.3158, 0.572], ["O", 0.2418, 0.7741, 0.8856], ["Ti", 0.7375, 0.2139, 0.6654], ["O", 0.2571, 0.2881, 0.718], ["O", 0.3351, 0.5395, 0.8881], ["O", 0.4421, 0.785, 0.8445], ["O", 0.1287, 0.0611, 0.716], ["O", 0.6179, 0.6264, 0.9874], ["Ti", 0.1365, 0.1818, 0.5806], ["O", 0.9679, 0.9756, 0.4889], ["O", 0.1689, 0.7785, 0.7128], ["O", 0.623, 0.6198, 0.4585], ["O", 0.4443, 0.1157, 0.7443], ["O", 0.3587, 0.9301, 0.685], ["Ti", 0.2969, 0.1842, 0.8425], ["O", 0.7639, 0.7551, 0.5051], ["O", 0.0701, 0.9567, 0.8699], ["Ti", 0.9774, 0.4621, 0.7106], ["O", 0.9269, 0.8997, 0.6767], ["O", 0.7236, 0.9995, 0.7414], ["Ti", 0.0178, 0.6472, 0.5791], ["Ti", 0.2903, 0.4427, 0.6971], ["O", 0.7082, 0.6167, 0.7101], ["O", 0.9626, 0.2924, 0.8046], ["O", 0.2739, 0.3376, 0.8094], ["O", 0.2756, 0.438, 0.9628], ["O", 0.7979, 0.4154, 0.5669], ["O", 0.3072, 0.772, 0.4854], ["Ti", 0.7708, 0.4843, 0.6183], ["O", 0.8152, 0.9684, 0.8475], ["Ti", 0.3121, 0.6746, 0.5997], ["O", 0.1162, 0.8043, 0.7908], ["Ti", 0.4887, 0.9693, 0.8492], ["O", 0.1881, 0.1204, 0.6389], ["O", 0.129, 0.4739, 0.6766], ["O", 0.1273, 0.134, 0.4575], ["O", 0.4732, 0.2899, 0.9521], ["O", 0.9673, 0.4605, 0.4863], ["O", 0.025, 0.8024, 0.9509], ["Ti", 0.483, 0.3479, 0.6311], ["O", 0.4684, 0.1417, 0.8519], ["O", 0.2904, 0.5879, 0.7294], ["O", 0.9392, 0.2936, 0.9641], ["Ti", 0.3601, 0.3665, 0.9186], ["Zr", 0.7494, 0.5719, 0.8848], ["Ti", 0.6067, 0.1176, 0.7578], ["Ti", 0.907, 0.3508, 0.526], ["O", 0.4391, 0.2048, 0.6522], ["O", 0.6264, 0.127, 0.4617], ["O", 0.8997, 0.1424, 0.6627], ["O", 0.9418, 0.0001, 0.5888], ["O", 0.1308, 0.6222, 0.4592], ["O", 0.1043, 0.4657, 0.7662], ["O", 0.8917, 0.4277, 0.8754], ["Ti", 0.8114, 0.6418, 0.7581], ["O", 0.9359, 0.1727, 0.8809], ["O", 0.1317, 0.6207, 0.9879], ["O", 0.4554, 0.3705, 0.8634], ["O", 0.7665, 0.4876, 0.945], ["O", 0.7005, 0.2516, 0.9001], ["O", 0.9837, 0.6277, 0.7312], ["Ti", 0.601, 0.2773, 0.8541], ["O", 0.2872, 0.2991, 0.4899], ["O", 0.6696, 0.2278, 0.7175], ["O", 0.6327, 0.597, 0.6208], ["O", 0.3204, 0.4332, 0.6367], ["Ti", 0.2557, 0.8238, 0.824], ["O", 0.0019, 0.2293, 0.5473], ["Ti", 0.7535, 0.9061, 0.8998], ["O", 0.9452, 0.0097, 0.7818], ["Ti", 0.3414, 0.7805, 0.7055], ["O", 0.312, 0.5493, 0.5596], ["O", 0.6639, 0.2023, 0.8055], ["O", 0.4729, 0.5657, 0.7986], ["Ti", 0.4253, 0.6863, 0.8979], ["O", 0.4663, 0.9748, 0.4965], ["O", 0.1682, 0.0371, 0.55], ["Ti", 0.7711, 0.9133, 0.7879], ["Ti", 0.9895, 0.0709, 0.8369], ["O", 0.4861, 0.4637, 0.6875], ["O", 0.0173, 0.2894, 0.7215], ["O", 0.4747, 0.3465, 0.572], ["Ti", 0.0574, 0.1789, 0.6759], ["O", 0.4348, 0.7473, 0.9534], ["O", 0.6613, 0.3479, 0.636], ["O", 0.7898, 0.7456, 0.8977], ["O", 0.6258, 0.1265, 0.9849], ["Ti", 0.1508, 0.641, 0.7598], ["Ti", 0.8426, 0.4169, 0.8121], ["Ti", 0.0318, 0.9458, 0.5425], ["O", 0.3101, 0.9851, 0.8378], ["O", 0.1431, 0.1489, 0.8145], ["Ti", 0.3637, 0.4021, 0.5315], ["O", 0.6848, 0.4248, 0.8363], ["O", 0.6912, 0.0745, 0.6425], ["Ti", 0.3472, 0.4913, 0.8281], ["O", 0.2416, 0.9631, 0.9518], ["O", 0.0452, 0.7765, 0.5447], ["O", 0.3047, 0.8239, 0.576], ["O", 0.2362, 0.618, 0.8142]]}, "definitions": "The barrier for holes is the channel's valence edge less the insulator's, and that for electrons is the insulator's conduction edge less the channel's. By our own rule, the glass's valence edge passes over one filled level for every 20 anions, which in oxides usually puts it 0.2 to 0.7 eV under the highest, and with nitrogen can put it further. Its conduction edge passes over up to as many empty levels that are spread over fewer than ten atoms.", "notes_on_the_results": {"why_null": "Most of this design's stacks have no gap, so charge can cross their interfaces and pin the line-up. The mean barriers are left null, as are those of each stack with no gap."}, "run_times": ["r²SCAN and HSE06 on the channel's crystal in our DFT code (8 atoms): 26 s on 16 vCPUs (Intel Xeon).", "melt, quench and vibrations of the glass with PET-MAD, 6 runs (102 atoms): 1,871 to 3,181 s each on 4 vCPUs (AMD EPYC).", "r²SCAN relaxation of the glass in our DFT code, 6 runs (102 atoms): 281 to 571 s each on 16 vCPUs (AMD EPYC, Intel Xeon).", "levels of the glass in our DFT code, once with HSE06 and twice with dielectric-dependent PBE0, 6 runs (102 atoms): 290 to 470 s each on 16 vCPUs (AMD EPYC, Intel Xeon).", "melt and quench of the insulator on the channel with PET-MAD, 10 runs (221 atoms): 672 to 1,486 s each on 16 vCPUs (AMD EPYC, Intel Xeon).", "r²SCAN relaxation of the stack in our DFT code, 10 runs (221 atoms): 139 to 474 s each on 16 vCPUs (AMD EPYC, Intel Xeon)."]}